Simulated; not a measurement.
{"formula": "Al3CrS6", "space_group": "R3", "property": "piezoelectric response", "method": {"name": "r²SCAN, from the Berry phases and stresses of strained cells, the Born charges and the vibrations at Γ, at 0 K, with those charges from Berry phases, and with the electronic permittivity in HSE06, in its magnetic order and averaged over that order's domains", "program": "dft", "known_error": "In our tests of r²SCAN on three crystals like wurtzite, d₃₃ was 2 to 20% from the measured one, and a soft crystal's coefficients, or those whose electrons' and atoms' parts largely cancel, can be much further off; none of those tests was on a magnet."}, "notes": ["Perturbation theory here doesn't take r²SCAN with spin, so the electronic permittivity, on which k² and g rest in part, is HSE06's. In our tests HSE06's electronic permittivity was 5% below the measured one in MnO, and 7 to 25% below PBEsol+U's in four oxides.", "The coefficients are the independent ones of one structural domain, in Voigt's notation, with x along a and y in the plane of a and b. e is for a held strain, and d for a free crystal. Both change sign in the inverted crystal.", "The remaining notes are on the crystal's structure and ground state.", "r²SCAN can choose the wrong magnetic order, or give one to a crystal that really has none."], "caution": "Some of these results are doubtful; see the notes after them.", "values": {"largest_longitudinal_e_C_per_m2": 0.12, "largest_longitudinal_d_pC_per_N": 1.2, "largest_shear_d_pC_per_N": 2.8, "size_of_hydrostatic_d_pC_per_N": 0.3, "largest_longitudinal_g_mV_m_per_N": 10.5, "largest_thickness_coupling_k2_percent": 0.1, "largest_shear_thickness_coupling_k2_percent": 0.2, "largest_clamped_film_e31f_C_per_m2": 0.16, "largest_harvesting_figure_GPa": 0.21, "e_C_per_m2": {"e11": -0.05, "e14": -0.04, "e15": 0.11, "e22": -0.01, "e31": 0.04, "e33": -0.1}, "d_pC_per_N": {"d11": -0.4, "d14": -0.9, "d15": 2.6, "d22": -0.1, "d31": 0.3, "d33": -0.9}, "elastic_constants_GPa": {"C11": 173, "C12": 47.8, "C13": 35.1, "C33": 138, "C44": 40.2, "C14": 0.3, "C15": -2.2}}, "structure": {"cell": {"a": 6.009, "c": 16.947}, "sites": [["Al", "3a", 0, 0, 0], ["Al", "3a", 0, 0, 0.1782], ["Al", "3a", 0, 0, 0.4976], ["Cr", "3a", 0, 0, 0.8225], ["S", "9b", 0.0099, 0.3216, 0.0878], ["S", "9b", 0.0208, 0.6771, 0.5778]], "relaxed_in": "r²SCAN", "starting_structure": "a calculated one from the Alexandria database"}, "ground_state": {"method": "r²SCAN", "program": "dft", "energy_above_hull_meV_per_atom": 38, "magnetic_order": "antiferromagnetic"}, "notes_on_the_results": {"notes": ["The longitudinal e is largest in size along (x, y, z) = (0.50, 0.75, 0.43), at +0.12 C/m². Of that, 0.00 comes from the electrons with the atoms held, and +0.12 from the atoms' shifts, to which the vibration at 225 cm⁻¹ (71% S and 26% Al, by kinetic energy) gives +0.10.", "A plate's most nearly longitudinal thickness vibration has a coupling k² of up to 0.1%, with the plate's normal along (x, y, z) = (0.48, 0.72, 0.50). Along it, the static permittivity with the cell held is 13.4, and the stiffness against stretching is 152 GPa. A shear thickness vibration's k² is up to 0.2%, with the normal along (x, y, z) = (0.55, 0.84, −0.04). Its motion is along (x, y, z) = (0.00, 0.00, 1.00), with an e of 0.11 C/m² in size and a stiffness at zero field of 40.4 GPa. The static permittivity along that normal is 13.5.", "In a film that its substrate holds in the plane, the transverse coefficient e₃₁,f, which is the charge on its faces for a stretch in the plane, is up to 0.16 C/m² in size, with the film's normal along (x, y, z) = (0.00, −0.86, 0.52). With that normal, e₃₁,f is −0.16 C/m² for a stretch along (x, y, z) = (0.31, 0.49, 0.82), against 0.00 for one across that. Of the −0.16, +0.04 comes from the electrons with the atoms held, and −0.20 from the atoms' shifts, to which the vibration at 249 cm⁻¹ (84% S, by kinetic energy) gives −0.11. The harvesting figure e₃₁,f²/ε is up to 0.21 GPa, with the normal along (x, y, z) = (0.00, −0.85, 0.52), where the film's relative permittivity is 13.4.", "In size, the largest longitudinal d is 1.2 pC/N, along (x, y, z) = (0.50, 0.73, 0.47). The largest voltage coefficient g of a plate with electrodes on its faces, which is d over the free crystal's permittivity, both along its normal, is 10.5 mV m/N, along (x, y, z) = (0.50, 0.72, 0.47). The largest shear coefficient of any cut is 2.8 pC/N in size, with the field along (x, y, z) = (0.00, 1.00, 0.02), and the shear in a plane that contains the field. The hydrostatic coefficient, which is the polarisation that an equal pressure on all sides gives, is 0.3 pC/N in size. For a field along the polar axis, in whichever sense gives the larger result, the least of the three principal strain coefficients is −0.3 pC/N. That is no further from zero than its error of 0.8 pC/N, so its sign isn't settled.", "For comparison, the crystal was relaxed again and calculated wholly in PBEsol, with a U of 2.8 eV on Cr. Its volume there is 1.2% smaller. Its gap on the k-mesh is then 1.75 eV. That gives a largest longitudinal e of 0.12 C/m² and d of 1.3 pC/N. That relaxation, and any run in PBEsol with phonons or Berry phases, count in this record's times, but not in its values.", "The remaining notes are on the crystal's structure and ground state.", "Without a U, the gap in r²SCAN of a compound with moments on an open d shell can be several times too narrow."]}, "run_times": {"this_property": ["r²SCAN finite-difference Γ-point phonons with their ground state (20 atoms, 48 k-points, spin-polarised): 8.6 min on 16 vCPUs (AMD EPYC).", "r²SCAN single point with Berry-phase polarisation, 74 runs (20 atoms, spin-polarised): from 9 s (48 k-points) to 78 s (100 k-points) on 16 vCPUs, summing to 36 min.", "HSE06 single point (20 atoms, 18 k-points, spin-polarised): 32 s on 16 vCPUs (Intel Xeon).", "HSE06 DFPT permittivity and Born charges with their ground state (20 atoms, 18 k-points, further k-points of its own for the field's response, spin-polarised): 4.3 min on 32 vCPUs (AMD EPYC).", "PBEsol+U single point (20 atoms, 32 k-points, spin-polarised): 11 s on 4 vCPUs (AMD EPYC).", "PBEsol+U single point (20 atoms, 120 k-points, spin-polarised): 26 s on 16 vCPUs (AMD EPYC).", "PBEsol+U relaxation (20 atoms, 32 k-points, spin-polarised, 5 steps): 14 s on 16 vCPUs (AMD EPYC).", "PBEsol+U single point with band energies, 2 runs (20 atoms, 120 k-points, spin-polarised): 27 s (bands at 22 k-points) and 44 s (bands at 113 k-points) on 16 vCPUs (AMD EPYC).", "PBEsol+U DFPT Γ-point phonons, permittivity and Born charges with their ground state (20 atoms, 48 k-points, further k-points of its own for the field's response, spin-polarised): 4.2 min on 16 vCPUs (Intel Xeon).", "PBEsol+U single point with Berry-phase polarisation, 13 runs (20 atoms, 120 k-points, spin-polarised): 12 to 61 s each on 16 vCPUs, summing to 5.1 min.", "Together these used 17 vCPU-hours."]}}